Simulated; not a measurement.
{"formula": "Na2MnGeSe4", "space_group": "I-4", "property": "refractive index and optical absorption", "method": {"name": "r²SCAN+rVV10 by independent particles, moved to HSE06's gap, without excitons, local fields, phonons or spin–orbit coupling", "program": "dft", "known_error": "We have no test on magnets, and in our tests on 54 other crystals with direct gaps over 1.2 eV, it missed the refractive index measured below the gap by 3% on average."}, "notes": ["In a magnet one shift for all transitions is crude, and those within an ion's own shell, which colour many such crystals, are missing.", "The onsets share the error of HSE06's gap. In our tests on eight chalcogenides of divalent manganese, HSE06 missed the measured gap by 0.3 eV on average, and was about 1 eV too narrow in the one oxide.", "The remaining notes are on the crystal's structure and ground state.", "Without a U, the gap in r²SCAN+rVV10 of a compound with moments on an open d shell can be several times too narrow.", "r²SCAN+rVV10 can choose the wrong magnetic order, or give one to a crystal that really has none."], "structure": {"cell": {"a": 6.834, "c": 8.992}, "sites": [["Na", "2a", 0, 0, 0], ["Na", "2c", 0, 0.5, 0.25], ["Mn", "2b", 0, 0, 0.5], ["Ge", "2d", 0, 0.5, 0.75], ["Se", "8g", 0.1916, 0.2743, 0.6147]], "relaxed_in": "r²SCAN+rVV10", "starting_structure": "a calculated one from the Alexandria database"}, "values": {"refractive_index_at_long_wavelengths": 2.28, "electronic_permittivity": 5.2, "refractive_index_at_589_nm": 2.46, "refractive_index_at_589_nm_by_polarisation": {"across c": 2.5, "along c": 2.38}, "birefringence_at_long_wavelengths": 0.112, "birefringence_at_589_nm": 0.114, "abbe_number": null, "onset_of_direct_absorption_at_1_per_μm_eV": 2.49, "onset_above_band_gap_eV": 0.16, "onset_of_direct_absorption_at_10_per_μm_eV": 3.12, "direct_absorption_at_589_nm_per_μm": 0, "efficiency_of_an_ideal_solar_cell_0.5_μm_thick_by_direct_absorption_percent": 12.6}, "ground_state": {"method": "r²SCAN+rVV10", "program": "dft", "energy_above_hull_meV_per_atom": 28, "magnetic_order": "antiferromagnetic"}, "notes_on_the_results": {"notes": ["Every transition is moved up by 0.81 eV, which makes the least direct gap 2.32 eV, as in HSE06. That is also its band gap.", "The transition across r²SCAN+rVV10's least direct gap is forbidden or nearly so: its Kane energy 2|p|²/m is under 0.01 eV. The first transition at that point whose mean Kane energy is 1 eV or more lies 0.35 eV higher.", "Some polarisation reaches 1 per μm at 2.41 eV, and at 2.53 eV all of them do, a spread of 0.12 eV. By axis, it is first reached at 2.53 eV across c and 2.41 eV along c.", "Up to 9 eV, the mean ε₂, smoothed by 0.1 eV, has peaks of 1.7 at 3.2 eV, 6.3 at 5.0 eV, 7.1 at 6.3 eV and 7.0 at 7.3 eV.", "The mean index rises by 0.2300 from 656 to 486 nm, for an Abbe number of 6.3, which doesn't count, since the crystal absorbs at or near those wavelengths.", "Sunlight (AM1.5G) offers 8.6 mA/cm² above the band gap of 2.32 eV, of which a film 500 nm thick on a mirror, with no reflection at its front, absorbs 6.8. With only the radiative loss of a perfect absorber with that gap, a film's efficiency would be 12.6%."]}, "run_times": {"this_property": ["HSE06 single point with band energies (16 atoms, 3×3×3 k-mesh, bands at 5 k-points, spin-polarised): 94 s on 16 vCPUs (Intel Xeon).", "r²SCAN+rVV10 single point with independent-particle optics (16 atoms, 96 k-points, 48-point k-mesh for the optics, 197 bands, k·p interpolation between the k-points, spin-polarised): 44 s on 16 vCPUs (AMD EPYC).", "r²SCAN+rVV10 single point with independent-particle optics (16 atoms, 96 k-points, 1 k-point for the optics, 39 empty bands, spin-polarised): 1.9 min on 16 vCPUs (Intel Xeon).", "Together these used 68 vCPU-minutes."]}}